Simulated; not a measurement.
{"series": "Selective deposition: Hf(NEtMe)₄ [tetrakis(ethylmethylamido)hafnium], after each inhibitor, on two surfaces. The first is bare Cu(111), and the second is amorphous SiO₂ with 4.1 OH per nm²", "what_changes": "the inhibitor", "about": "These values are gathered from the members' own records, and the series may have further members that aren't given here. A pair of members is compared in the methods that have both. The methods disagree on it if two put it in opposite orders, each by more than any stated margin, and it's otherwise too close to tell if one is within that margin. Signs are counted likewise. A percentage is null where the mean size is within the margin. Agreement between methods doesn't show that they're right.", "quantities": [{"quantity": "the inhibitor's binding energy on the first clean surface less that on the second, in eV, which is negative where the first binds it more strongly", "methods_and_checks": ["Plane-wave PAW DFT, on periodic slabs. Learned potentials quenched any glass and proposed the poses and paths, and r²SCAN+rVV10 refined the lowest, so it gives the structures, bond lengths and charges. The other functionals' energies are single points on those structures, with hybrids only where the slab has a gap. A lower pose or path may exist, and only a few sorts of first reaction were searched. This method's transition states missed our check against measurements: r²SCAN+rVV10 put 18 of 19, mostly of small molecules on silicon and metals, lower against the gas than experiments do, and was off by 0.38 eV on average (76% of their mean size, or 3.7 decades in a rate at 250 °C), and rev-vdW-DF2 by 0.30 eV (59%). A second check judged r²SCAN+rVV10's mean errors by pass marks that we fixed beforehand. Its measurements are mostly of small molecules, and its desorptions mostly of weakly bound ones, near 200 K. The 55 free-energy barriers to desorption from metals were 22% off, mostly too high, which passes, but is no better than guessing one value for all (rev-vdW-DF2 was 30% off, mostly too low, and misses). Without Au and Ag r²SCAN+rVV10's error is 32%, which would miss. The 31 on bare oxides and graphite were 18% off, which passes (rev-vdW-DF2 was 29% off, and misses). The 20 prefactors of desorption were 1.5 decades off, mostly too high, which only just passes, but is no better than guessing one value for all. The 16 free-energy barriers to a first reaction on metals were 26% off, mostly too low, which misses (rev-vdW-DF2 was 26% off, mostly too low, and misses). The 14 free-energy barriers to a layer's decomposition on metals were 51% off, mostly too high, which misses, and is no better than guessing one value for all (rev-vdW-DF2 was 50% off, and misses). The worst was four times too high, in a perfect layer that left its fragments no free site, and 3 more layers gave no value. The 10 chances that a precursor reacts at a collision were 4.2 decades off, too high in 8, which misses, and is no better than guessing one value for all (rev-vdW-DF2 was 4.0 decades off, too high in 8, and misses). About half of those references are our estimates from the dose that saturates a face, whereas the calculation is for its best site. The 12 chances that H₂ or CH₄ reacts at a collision with a metal were 1.6 decades off, too high in 12, which passes (rev-vdW-DF2 was 1.0 decades off, too high in 10, and passes). The 43 full layers' densities were 27% off, which misses. On metals the outcome was right for 42 of 43 molecules that react on heating, and 18 of 27 that leave whole, which misses. Another 5 of its slowest cases hadn't ended. No rate was checked for a precursor of Mo, Ru or Hf, on a native oxide, or for any precursor on a layer. These are calculated steps on ideal slabs, and no forecast of whether or where a film grows, even where the methods agree. A rule that we built on such steps called 22 of 50 published cases of selective deposition rightly (44%), where always saying “no selectivity” gets 25."], "members": [{"member": "AcOH [acetic acid]", "r²SCAN+rVV10": 0.43, "rev-vdW-DF2": 0.58, "optB88-vdW": 0.66}, {"member": "BuSH [butanethiol]", "r²SCAN+rVV10": -0.2, "rev-vdW-DF2": -0.01, "optB88-vdW": 0.15}, {"member": "EtOH [ethanol]", "r²SCAN+rVV10": 0.35, "rev-vdW-DF2": 0.51, "optB88-vdW": 0.57}, {"member": "Si(nPr)(OMe)₃ [trimethoxy(propyl)silane]", "r²SCAN+rVV10": 0.14, "rev-vdW-DF2": 0.47, "optB88-vdW": 0.61}, {"member": "SiMe₂(NMe₂)₂ [bis(dimethylamino)dimethylsilane]", "r²SCAN+rVV10": 0.14, "rev-vdW-DF2": 0.46, "optB88-vdW": 0.51}, {"member": "SiMe₃(NMe₂) [(dimethylamino)trimethylsilane]", "r²SCAN+rVV10": 0.15, "rev-vdW-DF2": 0.4, "optB88-vdW": 0.49}, {"member": "aniline", "r²SCAN+rVV10": -0.05, "rev-vdW-DF2": 0.17, "optB88-vdW": 0.34}, {"member": "hexyne [3-hexyne]", "r²SCAN+rVV10": -1.02, "rev-vdW-DF2": -0.59, "optB88-vdW": -0.35}, {"member": "pyridine", "r²SCAN+rVV10": 0.2, "rev-vdW-DF2": 0.37, "optB88-vdW": 0.48}]}]}